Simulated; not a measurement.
{"formula": "Ca4SbNTe", "space_group": "Cmcm", "property": "effective masses", "method": {"name": "r²SCAN+rVV10 without spin–orbit coupling or phonons, as the bare bands' conductivity masses, averaged over each edge's carriers at 300 K", "program": "The DFT code and BoltzTraP2 26.3.1", "known_error": "In our tests against HSE06 with spin–orbit coupling, r²SCAN's mean masses were 8% off for the electrons of 12 semiconductors and 13% off for the holes of nine, which were mostly too light."}, "notes": ["A carrier's mass is the harmonic mean over directions.", "The distance to the next band is the least at one k-point, among the states within 0.1 eV of the edge.", "Spin–orbit coupling on its heavy atoms can change the masses markedly.", "Coordinates of k are in the reciprocal axes of the conventional cell.", "The remaining notes are on the crystal's structure and ground state.", "Without spin–orbit coupling, a narrow gap in r²SCAN+rVV10 of a compound of Sb, Te, Hg or Tl can be too wide as well as too narrow.", "With spin–orbit coupling a gap in r²SCAN+rVV10 is usually too narrow, so it needn't be nearer the real one than the gap without."], "values": {"electron_mass_mₑ": 0.33, "electron_masses_by_direction_mₑ": {"along c": 0.25, "along a": 0.25, "along b": 1.1}, "electron_density_of_states_mass_mₑ": 0.39, "effective_density_of_conduction_states_at_300_K_per_cm3": 6e+18, "conduction_bottom_at": "zone-boundary point k = (0, 1, 0)", "distance_to_the_next_conduction_band_eV": 0.66, "hole_mass_mₑ": 0.44, "hole_masses_by_direction_mₑ": {"along c": 0.31, "along a": 0.53, "along b": 0.61}, "hole_density_of_states_mass_mₑ": 0.49, "effective_density_of_valence_states_at_300_K_per_cm3": 8.7e+18, "valence_top_at": "Γ", "distance_to_the_next_valence_band_eV": 0.0}, "structure": {"cell": {"a": 6.736, "b": 15.875, "c": 6.74}, "sites": [["Ca", "4c", 0, 0.0919, 0.25], ["Ca", "4c", 0, 0.403, 0.25], ["Ca", "8d", 0.25, 0.25, 0], ["Sb", "4c", 0, 0.8916, 0.25], ["N", "4c", 0, 0.2513, 0.25], ["Te", "4c", 0, 0.606, 0.25]], "relaxed_in": "r²SCAN+rVV10", "starting_structure": "a calculated one from the Alexandria database"}, "ground_state": {"method": "r²SCAN+rVV10", "program": "dft", "energy_above_hull_meV_per_atom": 26, "magnetic_order": "none"}, "run_times": {"this_property": ["r²SCAN+rVV10 single point with band energies, 6 runs (14 atoms, 72 k-points): from 12 s (bands at 36 k-points) to 23 s (bands at 100 k-points) on 16 vCPUs (AMD EPYC), summing to 1.8 min.", "BoltzTraP2, band interpolation and Boltzmann transport (14 atoms, 4 bands, 533 irreducible k-points): 10 s on 4 vCPUs (AMD EPYC).", "Together these used 30 vCPU-minutes."]}}